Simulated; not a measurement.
{"formula": "Dy5Ni2Sb", "space_group": "I4/mcm", "property": "Bader charges", "method": {"name": "r²SCAN, with Bader's analysis of the density", "program": "our DFT code", "known_error": "In our tests on ten compounds of lanthanides with 4f in the core, our DFT code's charge on the lanthanide was 0.03 to 0.08 e higher than VASP's, and no other element's differed by more."}, "notes": ["A Bader charge is not an oxidation state: in a salt it's usually smaller, and in an alloy it also counts how the atoms share the space.", "Our own script averages the atoms' charges, and gives any maximum of the density on a bond between two like atoms of a non-metal or metalloid to those atoms.", "Electrons between the atoms, as in an electride, count as an atom's unless the density has a maximum there.", "The values leave out spin–orbit coupling.", "The remaining notes are on the crystal's structure and ground state.", "Dy is calculated as trivalent, with its 4f electrons held in the core, so their moment and levels are left out. Its PAW file is pslibrary's, regenerated with an added f projector that was set by agreement with VASP.", "The ground state's values with spin–orbit coupling are our DFT code's without it, plus the changes that VASP finds in r²SCAN, since our DFT code can't add it with our PAW files that hold 4f electrons in the core."], "values": {"mean_charges_e": {"Dy": 1.16, "Ni": -1.88, "Sb": -2.03}, "mean_basin_volumes_Å3": {"Dy": 20.5, "Ni": 25.1, "Sb": 39.0}}, "structure": {"cell": {"a": 7.632, "c": 13.153}, "sites": [["Dy", "4c", 0, 0, 0], ["Dy", "16l", 0.1564, 0.6564, 0.1361], ["Ni", "8h", 0.3695, 0.8695, 0], ["Sb", "4a", 0, 0, 0.25]], "relaxed_in": "r²SCAN", "starting_structure": "a calculated one from the Materials Project"}, "ground_state": {"method": "r²SCAN", "program": "our DFT code", "energy_above_hull_meV_per_atom": 11, "magnetic_order_without_4f_moments": "none"}, "run_times": {"this_property": ["Our DFT code, r²SCAN single point with Bader charges (16 atoms, 245 k-points): 61 s on 4 vCPUs (AMD EPYC)."]}}